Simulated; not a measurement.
{"formula": "Ba3PbZr2O9", "space_group": "P-3m1", "property": "band gap", "method": {"name": "HSE06, without phonons or spin–orbit coupling, but for the values that name the coupling", "program": "dft", "known_error": "In our tests on crystals other than halides to which it gave 4 to 6 eV, HSE06 missed 14 measured band gaps by 0.4 eV on average, nearly always too narrow, and 28 edges of absorption by as much, either way."}, "notes": ["HSE06's band edges were sought on its k-mesh, at points where the ground state's bands lie at or near their edges, and where its own levels pointed to a narrower gap. So a place that symmetry doesn't fix is usually taken from those bands, and is only rough.", "The change that spin–orbit coupling makes to the gap is from HSE06 made self-consistent with it.", "Coordinates of k are in the reciprocal axes of the conventional cell."], "values": {"band_gap_eV": 4.4, "gap_type": "indirect", "valence_top_at": "A", "conduction_bottom_at": "K", "least_direct_gap_eV": 4.66, "least_direct_gap_at": "near k = (0.38, 0.25, 0)", "band_gap_with_spin_orbit_eV": 4.43, "least_direct_gap_with_spin_orbit_eV": 4.69}, "structure": {"cell": {"a": 5.98, "c": 7.326}, "sites": [["Ba", "1a", 0, 0, 0], ["Ba", "2d", "1/3", "2/3", 0.3355], ["Pb", "1b", 0, 0, 0.5], ["Zr", "2d", "1/3", "2/3", 0.8367], ["O", "3e", 0.5, 0, 0], ["O", "6i", 0.1695, 0.8305, 0.6709]], "relaxed_in": "r²SCAN", "starting_structure": "a calculated one from the Alexandria database"}, "ground_state": {"method": "r²SCAN", "program": "dft", "energy_above_hull_meV_per_atom": 0, "band_gap_eV": 3.35, "band_gap_with_spin_orbit_eV": 3.37, "magnetic_order": "none"}, "run_times": {"this_property": ["HSE06 single point with band energies, 2 runs (15 atoms): 18 s (18 k-points, bands at 1 k-point) and 38 s (36 k-points, bands at 5 k-points) on 16 vCPUs (Intel Xeon).", "HSE06+SOC single point with band energies (15 atoms, 18 k-points, bands at 1 k-point): 3.7 min on 16 vCPUs (Intel Xeon).", "Together these used 74 vCPU-minutes."]}}